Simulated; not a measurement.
{"formula": "SrHgI2", "space_group": "R-3m", "property": "spin–orbit splittings at the band edges", "method": {"name": "r²SCAN with spin–orbit coupling", "program": "dft", "known_error": "In our tests on 11 semiconductors with no atom heavier than tellurium, r²SCAN's split-off energies were typically 5% under the measured ones (in Carrier and Wei, arXiv:cond-mat/0403409), while its gaps are usually too narrow, and its spin splittings have had only one test against measurement (Sakano et al., arXiv:1205.3005)."}, "notes": ["The bands, and so the gap, were made self-consistent with spin–orbit coupling, with no atom moved.", "The crystal has an inversion, which with time reversal keeps every level twofold, so no band's spins are split.", "Coordinates of k are in the reciprocal axes of the conventional cell.", "The remaining notes are on the crystal's structure and ground state.", "The gap of a halide in r²SCAN+rVV10 is typically 25 to 35% too narrow, by our tests."], "caution": "The crystal's structure or ground state is in some doubt; see the notes after the results.", "values": {"r²SCAN_gap_without_the_coupling_eV": 3.51, "r²SCAN_gap_with_the_coupling_eV": 3.43, "valence_top_at": "zone-boundary point k = (0, 0, 1.5)", "conduction_bottom_at": "zone-boundary point k = (0, 0.5, 1)", "valence_spin_splitting_meV": 0, "valence_spin_splitting_coefficient_α_eV_Å": 0, "conduction_spin_splitting_meV": 0, "conduction_spin_splitting_coefficient_α_eV_Å": 0}, "structure": {"cell": {"a": 4.688, "c": 28.266}, "sites": [["Sr", "3a", 0, 0, 0], ["Hg", "3b", 0, 0, 0.5], ["I", "6c", 0, 0, 0.2682]], "relaxed_in": "r²SCAN+rVV10", "starting_structure": "a calculated one from the Alexandria database"}, "ground_state": {"method": "r²SCAN+rVV10", "program": "dft", "energy_above_hull_meV_per_atom": 122, "magnetic_order": "none"}, "notes_on_the_results": {"notes": ["Without the coupling, neither edge is a threefold level that lies clear of the other bands, so no split-off energy is given.", "The remaining notes are on the crystal's structure and ground state.", "The crystal's strongest bonds, judged by their lengths, formed layers before its relaxation, and now form a three-dimensional network."]}, "run_times": {"this_property": ["r²SCAN single point, 2 runs (4 atoms): 7 s (50 k-points) and 7 s (256 k-points) on 4 vCPUs (Intel Xeon).", "r²SCAN single point with band energies, 2 runs (4 atoms, 50 k-points): 8 s (bands at 16 k-points) and 14 s (bands at 48 k-points) on 4 vCPUs (Intel Xeon).", "r²SCAN+SOC single point with band energies (4 atoms, 50 k-points, with a search for the band edges over many further k-points): 12 s on 16 vCPUs (Intel Xeon).", "Together these used 5.6 vCPU-minutes."]}}